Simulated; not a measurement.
{"material": "amorphous Zr₇₃W₂₇", "nominal_atomic_percent": {"W": 27.0, "Zr": 73.0}, "how_its_cells_were_made": "The learned potential PET-MAD-S 1.6 cooled 6 melts of about 100 atoms (starting temperature 2100 to 2700 K) at 17 to 57 K/ps, with its pressure corrected to DFT's, to 45% of their starting temperature, and then to 300 K in a few ps. VASP, in r²SCAN at one k-point, without spin, then relaxed each glass's atoms and volume at 0 K. So fast a quench leaves more disorder than a real glass has, and the composition may really crystallise or unmix.", "cell": "Number 4 of 6. One cell's values scatter about the glass's.", "atoms_in_the_cell": {"W": 27, "Zr": 73}, "structure": {"method": "A learned potential's quench, relaxed in r²SCAN by VASP.", "cubic_cell_side_angstrom": 12.861, "positions_angstrom": {"W": [[9.1, 3.33, 2.65], [6.04, 6.56, 5.07], [1.57, 5.25, 6.84], [2.68, 8.0, 1.14], [2.36, 9.26, 5.47], [3.43, 9.75, 2.94], [0.96, 0.63, 8.32], [7.38, 5.64, 0.65], [8.53, 10.59, 8.4], [8.58, 11.26, 2.41], [2.36, 2.42, 2.09], [5.66, 2.69, 8.99], [5.07, 9.04, 5.15], [11.34, 1.35, 8.8], [11.44, 6.9, 10.15], [0.91, 5.74, 9.29], [9.43, 6.33, 11.82], [4.0, 1.99, 10.55], [2.88, 5.22, 1.76], [11.96, 5.07, 12.04], [5.59, 7.14, 9.77], [7.04, 2.96, 1.28], [1.59, 11.37, 6.89], [0.5, 1.44, 3.59], [1.82, 11.04, 9.55], [7.0, 7.69, 11.92], [1.28, 11.67, 4.15]], "Zr": [[7.72, 0.59, 3.93], [12.65, 9.38, 10.52], [5.37, 4.83, 2.75], [1.68, 10.48, 12.77], [12.8, 0.12, 1.28], [3.11, 3.19, 7.82], [0.65, 9.21, 2.73], [10.35, 5.78, 1.52], [7.89, 9.01, 4.41], [3.27, 6.97, 3.97], [8.47, 2.55, 9.31], [4.19, 11.88, 11.18], [4.58, 6.33, 12.61], [1.12, 8.41, 8.02], [3.82, 6.98, 7.2], [10.7, 8.14, 3.61], [4.8, 9.68, 0.19], [3.69, 5.12, 9.92], [11.26, 11.31, 3.15], [6.4, 9.76, 10.05], [12.67, 12.41, 10.91], [9.49, 12.56, 10.45], [6.47, 5.02, 7.68], [4.4, 4.25, 5.51], [11.65, 2.04, 11.69], [0.47, 7.03, 4.98], [4.04, 11.75, 5.17], [12.75, 2.99, 6.77], [12.35, 9.78, 5.62], [0.96, 2.96, 9.84], [6.87, 8.29, 7.33], [2.99, 12.46, 2.11], [5.88, 0.3, 1.15], [6.69, 12.74, 9.13], [11.56, 11.27, 8.33], [1.34, 6.89, 11.8], [3.77, 0.21, 8.25], [10.39, 8.62, 7.73], [9.53, 9.22, 10.83], [4.86, 1.76, 3.56], [0.38, 6.03, 1.91], [6.86, 1.49, 11.61], [7.33, 3.61, 4.84], [2.33, 1.25, 5.56], [4.06, 9.99, 7.89], [8.98, 6.4, 6.01], [9.62, 11.05, 5.59], [4.53, 3.08, 0.25], [10.54, 1.42, 3.95], [9.3, 0.78, 1.02], [2.08, 1.01, 12.31], [6.68, 11.32, 6.34], [11.72, 8.11, 0.14], [11.71, 6.03, 7.16], [10.87, 4.26, 9.47], [7.58, 11.14, 12.52], [12.11, 0.12, 5.99], [5.99, 1.54, 6.49], [9.33, 3.55, 12.38], [5.81, 7.83, 2.28], [12.06, 3.12, 1.59], [8.59, 6.6, 9.21], [1.71, 3.98, 12.46], [10.66, 10.96, 0.22], [9.09, 0.45, 7.18], [5.97, 10.93, 2.96], [1.59, 4.09, 4.22], [9.77, 3.36, 6.57], [8.25, 6.15, 3.28], [11.23, 4.6, 4.25], [6.67, 4.57, 10.98], [8.71, 8.59, 1.15], [3.23, 8.67, 10.53]]}}, "density": {"method": "The volume that VASP's r²SCAN gave after the learned potential's quench.", "known_error": "Against 31 measured amorphous metals it was 3% high on average, and its root-mean-square error in a change was 9%.", "g_per_cm3": 9.07}, "resistivity": {"method": "Calculated by the Kubo–Greenwood formula, in r²SCAN without spin, by our plane-wave PAW DFT code, at 500 eV on a shifted 3×3×3 mesh. The formula's delta function is broadened to a half-width of 0.1 eV at 1/e of its height. The conductivity is averaged over the axes. The structure is VASP's relaxed one, with no thermal motion, so the temperature enters only by the Fermi function. Spin–orbit coupling, localisation beyond the cell, and a real sample's impurities, voids and surfaces are left out.", "known_error": "It narrowly missed our bar on 93 measured amorphous metals with under 40% of Mn, Fe and Co. It was about 10% low on average, and the root-mean-square error of the logarithm was 26% (32% among films), against 53% for one constant. By a split made afterwards, the 71 that are based on transition metals give 21% against 28%, with 83% of clearly different pairs in the right order, where our bar is 85%. All ten that measure over 300 µΩ cm came out at 0.4 to 0.7 of that. Only one of the 93 held nitrogen, and none was a boride or phosphide of an early transition metal.", "at_300_k_microohm_cm": 136.0, "at_other_broadenings_microohm_cm": {"0.05 eV": 138.0, "0.2 eV": 135.0, "0.4 eV": 134.0}, "notes_on_the_results": {"cautions": ["Among the checked alloys that were calculated at 100 to 200 µΩ cm, one constant did as well as this method (22%), so a small difference from another such alloy may not be real."]}}, "density_of_states": {"method": "Our sums over the same levels, in r²SCAN without spin, by our plane-wave PAW DFT code, each broadened by exp(−x²/s²) with s = 0.15 eV, and counting both spins.", "known_error": "It wasn't checked against measurements. A measured Sommerfeld coefficient is larger than the bare one, by the electrons' coupling to vibrations and spins.", "at_the_fermi_level_per_ev_and_atom": 1.1}, "run_times": ["r²SCAN ground state and Kubo–Greenwood sums in our DFT code (100 atoms): 364 s on 16 vCPUs (AMD EPYC)."]}